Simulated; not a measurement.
{"formula": "Li2NiZrO4", "space_group": "I-4m2", "property": "orbital make-up of the electronic states", "method": {"name": "r²SCAN+U (U = 2.4 eV on Ni), with Löwdin's projections of the states", "program": "our DFT code", "known_error": "In our tests on eleven compounds of Cr to Ni, VASP's U, which acts on other orbitals than our DFT code's, gave the d states 1 to 9 points more of the valence edge, in one made the lowest empty state another band's, and moved the d states' centre up by up to 0.4 eV and the anion's p down by up to 0.6 in the five where those were compared, while another choice of orbitals often changes a share by 10 to 60% of itself."}, "notes": ["Our DFT code projects the states on free atoms' orbitals, made orthogonal by Löwdin's method, and our own script averages over energy, so counts and shares are approximate.", "A shell's centre is the mean energy of the middle 80% of its filled states, over all its element's atoms, and its marks are the means around their 10% and 90% points. Its count includes its share of the bonds, so a formally empty shell has one too.", "What a shell has below the lowest energy that is counted, as in the 2s bands of N, O and F, is left out, so its count can be short.", "Energies are from the valence-band top, and states are counted down to −12 eV. A shell may have gaps between its marks, so its centre is a mean and needn't be a level. Weight in a distant band can pull a mark far out, and the centre too.", "The U lowers the filled states of the shell that it acts on and raises the empty ones, so these figures depend on its size.", "The shares of the highest filled and the lowest empty state are means over any states that are degenerate with them. Those within 0.3 eV can differ, since a flatter band nearby can outweigh that state.", "The rest of the states lies in shells that aren't named, such as most elements' outer s, or in no orbital, as between the atoms. Most metals' empty p shells aren't projected on, so their neighbours' counts and shares take in part of that weight.", "The remaining notes are on the crystal's structure and ground state.", "In our tests on oxides of divalent Mn or Ni, the gap in r²SCAN with a U was mostly too narrow, by up to 1.8 eV.", "r²SCAN+U can choose the wrong magnetic order, or give one to a crystal that really has none."], "values": {"filled_shells": {"Ni 3d": {"electrons_per_atom": 8.2, "centre_eV": -2.61, "lower_mark_eV": -4.9, "upper_mark_eV": -0.6}, "Zr 4d": {"electrons_per_atom": 1.8, "centre_eV": -3.81, "lower_mark_eV": -5.1, "upper_mark_eV": -1.8}, "O 2p": {"electrons_per_atom": 5.1, "centre_eV": -2.54, "lower_mark_eV": -4.7, "upper_mark_eV": -0.6}}, "shares_within_0.3_eV_of_the_valence_band_top_percent": {"O 2p": 71, "Ni 3d": 26, "Zr 4d": 1, "the rest": 2}, "shares_within_0.3_eV_of_the_conduction_band_bottom_percent": {"Zr 4d": 96, "O 2p": 2, "the rest": 1}, "shares_of_the_highest_filled_state_percent": {"O 2p": 76, "Ni 3d": 22, "Zr 4d": 1, "the rest": 2}, "shares_of_the_lowest_empty_state_percent": {"Zr 4d": 99, "the rest": 1}}, "structure": {"cell": {"a": 4.221, "c": 8.638}, "sites": [["Li", "2a", 0, 0, 0], ["Li", "2c", 0, 0.5, 0.25], ["Ni", "2b", 0, 0, 0.5], ["Zr", "2d", 0, 0.5, 0.75], ["O", "4e", 0, 0, 0.2567], ["O", "4f", 0, 0.5, 0.5098]], "relaxed_in": "r²SCAN+U (U = 2.4 eV on Ni)", "starting_structure": "a calculated one from the Alexandria database"}, "ground_state": {"method": "r²SCAN+U", "program": "our DFT code", "energy_above_hull_meV_per_atom": 16, "magnetic_order": "antiferromagnetic"}, "run_times": {"this_property": ["Our DFT code, r²SCAN+U single point with density of states (16 atoms, 5×5×5 k-mesh, 1,210-point k-mesh for the density of states, spin-polarised): 75 s on 16 vCPUs (Intel Xeon)."]}}